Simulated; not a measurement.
{"formula": "C16H17NO4", "space_group": "P2_1", "property": "relaxed structure and formation energy", "method": {"name": "r²SCAN+rVV10", "program": "dft", "known_error": "On molecular and organic crystals with hydrogen in our tests, none with a Hubbard U, it put 14 formation energies 0.1 eV per atom below their measured enthalpies, and made volumes 5% too small, on average. Its competing phases and elements may have used any of our builds. Put on one zero, their energies agreed within 0.13 meV per atom in nine of ten, but about one magnetic run in fifty ended in another state."}, "notes": ["The hull is built from a list of measured and predicted phases of these elements, in the same method. Most of those were relaxed by a learned potential and then loosely by DFT, which in a few left the potential's cell as it was.", "The formation energy leaves out zero-point energy, which matters with so much hydrogen, and in our tests those of compounds rich in N–H bonds lay 0.06 to 0.19 eV per atom below their measured enthalpies.", "The cohesive energy is relative to free atoms, and not to free molecules.", "An organic compound can lie far above the hull and still keep, since its bonds change only over high barriers.", "The groups are judged by their atoms' distances, and leave out bonds to metals.", "A label such as C1 counts that element's sites, in the structure's order.", "The formation energy is relative to graphite, H₂ molecules, O₂ molecules and N₂ molecules.", "Our list of phases has no other structure of this formula, so none was compared.", "In a crystal of molecules, the gap in r²SCAN+rVV10 was typically 35 to 45% narrower than by G₀W₀ in our tests."], "structure": {"cell": {"a": 5.371, "b": 7.103, "c": 17.586, "beta": 92.09}, "sites": [["C", "2a", 0.0349, 0, 0.4619], ["C", "2a", 0.0568, 0.5936, 0.0088], ["C", "2a", 0.0829, 0.4875, 0.6933], ["C", "2a", 0.1409, 0.0688, 0.3325], ["C", "2a", 0.1562, 0.4754, 0.7751], ["C", "2a", 0.1982, 0.0749, 0.4102], ["C", "2a", 0.1865, 0.6448, 0.085], ["C", "2a", 0.1797, 0.5656, 0.2585], ["C", "2a", 0.1886, 0.4195, 0.5642], ["C", "2a", 0.2406, 0.5751, 0.3358], ["C", "2a", 0.2657, 0.4618, 0.1251], ["C", "2a", 0.2474, 0.4136, 0.6415], ["C", "2a", 0.3404, 0.4814, 0.2081], ["C", "2a", 0.3737, 0.9157, 0.6856], ["C", "2a", 0.4348, 0.9078, 0.7631], ["C", "2a", 0.4638, 0.4992, 0.364], ["H", "2a", 0.002, 0.6213, 0.2376], ["H", "2a", 0.0807, 0.0041, 0.5224], ["H", "2a", 0.0565, 0.7237, 0.1189], ["H", "2a", 0.0766, 0.5533, 0.8767], ["H", "2a", 0.1065, 0.3658, 0.1199], ["H", "2a", 0.1137, 0.6428, 0.3738], ["H", "2a", 0.2684, 0.1258, 0.2921], ["H", "2a", 0.1985, 0.8573, 0.6642], ["H", "2a", 0.3727, 0.1374, 0.4299], ["H", "2a", 0.3164, 0.361, 0.5242], ["H", "2a", 0.343, 0.889, 0.0432], ["H", "2a", 0.3072, 0.8429, 0.8018], ["H", "2a", 0.4161, 0.3964, 0.094], ["H", "2a", 0.4194, 0.3515, 0.6632], ["H", "2a", 0.4914, 0.8146, 0.123], ["H", "2a", 0.4882, 1.0073, 0.5756], ["H", "2a", 0.4628, 0.2013, 0.9583], ["O", "2a", 0.0003, 0.5542, 0.8214], ["O", "2a", 0.1969, 0.5744, 0.9534], ["O", "2a", 0.1739, 0.0659, 0.9913], ["O", "2a", 0.3496, 0.3957, 0.7964], ["N", "2a", 0.4043, 0.7694, 0.0724]], "relaxed_in": "r²SCAN+rVV10", "before_relaxation": {"source": "a measured one from the Crystallography Open Database", "space_group": "P2_1", "cell": {"a": 5.419, "b": 7.438, "c": 17.814, "beta": 92.94}, "sites": [["C", "2a", 0.002, 0, 0.4563], ["C", "2a", 0.0433, 0.5712, 0.01], ["C", "2a", 0.0967, 0.4779, 0.6972], ["C", "2a", 0.1119, 0.0648, 0.3312], ["C", "2a", 0.1614, 0.4622, 0.7786], ["C", "2a", 0.1627, 0.0715, 0.4075], ["C", "2a", 0.1721, 0.6249, 0.0851], ["C", "2a", 0.1799, 0.5589, 0.2592], ["C", "2a", 0.2083, 0.4159, 0.5718], ["C", "2a", 0.244, 0.5676, 0.3349], ["C", "2a", 0.2501, 0.4536, 0.1282], ["C", "2a", 0.2565, 0.4043, 0.6472], ["C", "2a", 0.3283, 0.4724, 0.2091], ["C", "2a", 0.3873, 0.9053, 0.6862], ["C", "2a", 0.4524, 0.8998, 0.7615], ["C", "2a", 0.4601, 0.4911, 0.3623], ["H", "2a", 0.0334, 0.6122, 0.2411], ["H", "2a", 0.0351, 0.0084, 0.5079], ["H", "2a", 0.0557, 0.6924, 0.1147], ["H", "2a", 0.0723, 0.5473, 0.8648], ["H", "2a", 0.1128, 0.3698, 0.1244], ["H", "2a", 0.1407, 0.6253, 0.3674], ["H", "2a", 0.2185, 0.119, 0.2987], ["H", "2a", 0.2414, 0.8516, 0.6679], ["H", "2a", 0.3081, 0.1252, 0.4262], ["H", "2a", 0.3183, 0.3667, 0.539], ["H", "2a", 0.3437, 0.8364, 0.0452], ["H", "2a", 0.3457, 0.8455, 0.7939], ["H", "2a", 0.3855, 0.3993, 0.1027], ["H", "2a", 0.3989, 0.346, 0.6656], ["H", "2a", 0.4596, 0.7763, 0.1162], ["H", "2a", 0.4958, 0.9968, 0.5866], ["H", "2a", 0.4987, 0.1782, 0.9525], ["O", "2a", 0.0126, 0.5458, 0.8216], ["O", "2a", 0.1803, 0.5575, 0.9563], ["O", "2a", 0.1823, 0.0371, 0.9908], ["O", "2a", 0.3389, 0.3751, 0.8025], ["N", "2a", 0.3914, 0.7407, 0.0722]]}}, "values": {"formation_energy_eV_per_atom": -0.288, "energy_above_hull_meV_per_atom": 140, "cohesive_energy_eV_per_atom": 5.01, "band_gap_eV": 3.59, "gap_is_direct": true, "least_direct_gap_eV": 3.59, "density_g_per_cm3": 1.42, "volume_Å3_per_atom": 8.82, "magnetic_order": "none", "covalent_groups_of_non_metals_per_formula_unit": {"C7H6O2": 1, "C9H11NO2": 1}, "dimensions_of_bonding": 0, "is_polar": true, "nearest_neighbours_Å": {"H–N": 1.03, "H–O": 1.04, "C–H": 1.08, "C–O": 1.23, "C–C": 1.39}, "neighbours": {"C1, C4, C6, C8, C9, C10, C12, C14, C15 and C16": "1 H at 1.08 to 1.09 Å and 2 C at 1.39 Å (C–C–C 119 to 121°)", "C2 and C5": "2 O at 1.23 to 1.31 Å (124 to 127° apart) and 1 C at 1.48 to 1.53 Å", "C3 and C13": "3 C at 1.39 to 1.51 Å", "C7": "1 H at 1.09 Å, 1 N at 1.49 Å and 2 C at 1.53 Å", "C11": "2 H at 1.09 Å (106° apart) and 2 C at 1.51 and 1.53 Å (C–C–C 115°)", "H1, H2, H3, H5, H6, H7, H8, H9, H10, H12, H13, H14 and H16": "1 C at 1.08 to 1.09 Å", "H4": "1 O at 1.04 Å, facing 1 O at 1.48 Å (O–H···O 173°)", "H11 and H17": "1 N at 1.03 to 1.04 Å, facing 1 O at 1.78 to 1.93 Å (N–H···O 166 to 167°)", "H15": "1 N at 1.04 Å, facing 1 O at 1.73 Å (N–H···O 176°)", "O1": "1 H at 1.04 Å and 1 C at 1.31 Å", "O2, O3 and O4": "1 C at 1.23 to 1.26 Å", "N": "3 H (1 at 1.03 and 2 at 1.04 Å) and 1 C at 1.49 Å"}, "lowest_mixture_of_other_formulas": [{"formula": "C", "share_of_atoms": 0.382}, {"formula": "H2O", "space_group": "R-3", "share_of_atoms": 0.237, "formation_energy_eV_per_atom": -1.067, "structure_is_from": "the Materials Project"}, {"formula": "CH4", "space_group": "I-43m", "share_of_atoms": 0.197, "formation_energy_eV_per_atom": -0.258, "structure_is_from": "the Materials Project"}, {"formula": "NH3·H2O", "space_group": "Pbca", "share_of_atoms": 0.184, "formation_energy_eV_per_atom": -0.675}], "energy_above_that_mixture_meV_per_atom": 140}, "measured": ["Measured at an unlisted temperature: a = 5.419 Å, b = 7.438 Å, c = 17.814 Å and β = 92.94° (Acta Crystallographica E, 2005; COD 2200004). The relaxed volume is 6.5% smaller. In the measured cell, the relaxed fractional coordinates put every atom but H within 0.22 Å of its measured place, and every H within 0.37 Å. A measured place of H is often rough, above all where it was found with X-rays, which hardly see H and put it too near the atom that it is bonded to."], "notes_on_the_results": {"notes": ["DFT reaches this structure both by itself and after a learned potential has taken the relaxation's first steps. No distortion of lower symmetry was looked for, except any that an order of spins or orbitals brings, so the crystal may be unstable against one.", "Its volume ends 7% smaller than in the measured structure from which it began. The calculation leaves out thermal and zero-point expansion.", "The strongest bonds, judged by their lengths, form separate C₉H₁₁O₂N and C₇H₆O₂ groups, and the shortest contact between those is H–O at 1.48 Å. Between atoms other than H it is O–O at 2.52 Å.", "No moments survive from a start with parallel spins.", "The band gap is direct, at the zone-boundary point k = (0.5, 0, 0). Here k is in the reciprocal axes of the conventional cell."]}, "run_times": {"relaxation_and_ground_state": ["The learned potential PET-MAD, first guess at the structure, which DFT may not use (76 atoms): 47 s on 4 vCPUs (Intel Xeon).", "r²SCAN+rVV10 single point, 2 runs (76 atoms, 12 k-points, spin-polarised): 22 to 24 s each on 16 vCPUs (Intel Xeon).", "r²SCAN+rVV10 relaxation, 3 runs (76 atoms): from 50 s to 72 s (both of those: 12 k-points, 14 steps) on 16 vCPUs (Intel Xeon), summing to 3.1 min.", "r²SCAN+rVV10 single point with band energies, 2 runs (76 atoms, 16 k-points): 22 s (bands at 5 k-points) and 51 s (bands at 43 k-points) on 16 vCPUs (Intel Xeon).", "Together these used 85 vCPU-minutes."]}}